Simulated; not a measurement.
{"step": "Zr(cyclo[CCHCHCHCH])CpCl2* → ZrCpCl2* + cyclo[CCHCHCHCH]*", "abbreviations": {"Cp": "cyclopentadienyl, C5H5"}, "face": "ZrSi₂(021)", "about": "Part of a network of reactions for the thermal atomic layer deposition of ZrSi2 on itself. The slab was cut from the crystal at rev-vdW-DF2's lattice (a = 3.698, b = 14.789, c = 3.674 Å), and is 8.9 Å thick, with its lowest 56% of atoms held and Si outermost. In rev-vdW-DF2 it had the lowest surface energy, by only 2.8%, of 36 endings of 9 low-index faces that aren't polar, each in its smallest cell, at chemical potentials midway between those of the film's equilibria with its two neighbouring solids. In rev-vdW-DF2's tests of this slab with Cl, CO and an adatom, a finer k-mesh than the energies' moved an energy of adsorption by up to 0.02 eV (1.3%), a wider cell (where the site was the same) by 0.03 eV (2.3%), and more held layers by 0.10 eV (7.1%), where the percentages are of those energies' mean size. By rev-vdW-DF2's static energies this ending would take up more Si even at the film's Si-poor limit, so a lone fragment here binds to a face that would probably be partly covered.", "method": "Plane-wave PAW DFT in our DFT code. rev-vdW-DF2 made the structures and vibrations, from starts that learned potentials proposed, and r²SCAN+rVV10, optB88-vdW and RPBE are single points on those structures. optB88-vdW is close kin to rev-vdW-DF2, so their agreement shows little, and RPBE has no dispersion, so it binds large fragments too weakly. A star marks what is adsorbed. Each fragment is alone in its cell on a clean face, where a film that grows is crowded and rough. Energies are electronic, with no zero-point energy unless they say so. The slab is Zr30Si60, with its lowest 50 atoms held, in a cell of 1.53 nm² by 27.5 Å, with a dipole correction. Its k-mesh is 2×2 shifted for structures and 2×2 shifted for energies, which are extrapolated from a Gaussian smearing of 0.2 eV. Each energy had a search for lower electronic states. rev-vdW-DF2's also tested for a magnet, and the other methods have spin only where it found one. Wavenumbers are with the slab held still, so by the reduced mass the stretch of a bond to one of its atoms is too low, by up to about half where that atom is much the lighter. Reactants and products are each at their lowest found, and apart, from runs that aren't among those timed here. Atoms count as bonded within 1.22 times the sum of their covalent radii plus 0.1 Å, and hollows of different stacking aren't told apart.", "search": "The learned potential PET-MAD began 32 scans, and refined the lowest, which it also tried at 24 other places. Another learned potential climbed from 32 copies of the lowest tops. DFT tried 2 of the lowest paths, and a lower one may exist. Moves between sites and conformers are taken to be faster than the step. One calculator jumped between all these structures, which is the likely cause of any warning on its trajectory's energy.", "known_errors": ["Against 15 barriers of small molecules on Ru, Rh, Ir and NiAl, derived from measurements (three are those of functionals that match molecular beams, one of them RPBE), the mean absolute error was 0.41 eV (46% of the mean size) in rev-vdW-DF2, 0.50 (55%) in r²SCAN+rVV10, 0.35 (39%) in optB88-vdW and 0.16 (18%) in RPBE. On average rev-vdW-DF2 put the 7 from the gas 0.56 eV (77%) too low, the 5 splittings on the surface 0.29 eV (31%) too low and the 3 recombinations 0.28 eV (22%) too high. In rev-vdW-DF2, 29 differences between them of over 0.2 eV (0.87 on average) were 58% off, and 86% had the right sign. So rev-vdW-DF2 missed our pass mark (0.2 eV and 25%, with differences under 50% off and 85% right in sign). RPBE met it. Trends between faces are barely tested. No measured case had a halogen, a precursor or a large ligand, or was on Mo or a silicide.", "In all 26 whole reactions that were checked against tabulated enthalpies (of metal halides, carbonyls and RuO₄), all four methods put the way from the gaseous precursor to the film too far uphill, by a mean 1.6 to 1.9 eV a molecule (47% to 57% of the mean size). Their spread doesn't show this error, and how it's shared among the steps is unknown.", "A random 162 steps were searched again on PET-MAD alone, about three times as hard and from another seed. In rev-vdW-DF2 its top was over 0.1 eV lower (about 14% of a typical barrier) in 24, and that much higher in 11. Only 10 of the lower ones were converged saddles that lead to the products, and those were at most 0.5 eV lower.", "As a test of the program alone, VASP made r²SCAN+rVV10 single points on the same structures for 1099 steps of smaller fragments without spin. Its barriers differed from our DFT code's by a mean 0.004 eV (0.6% of their mean size), and by at most 0.03."], "outcome": "The top is a saddle that was converged on DFT's forces, with a negative curvature along its mode. DFT relaxations from its two sides gave the structures before and after it. Those could stop at 0.05 eV/Å, so either may be a shelf and no true minimum. It's the highest point of a path of several stages, not all of which DFT followed. An earlier saddle, 0.56 eV lower in rev-vdW-DF2, changes how the reactants are bound, and this top is from a further search that began beyond it.", "top_above_the_reactants_eV": {"r²SCAN+rVV10": 1.6, "optB88-vdW": 1.43, "RPBE": 1.5}, "reaction_energy_eV": {"rev-vdW-DF2": -0.56, "r²SCAN+rVV10": -0.45, "optB88-vdW": -0.46, "RPBE": -0.38, "range": "0.18 eV, 39% of their mean size (0.11 eV without RPBE)", "signs": "agree"}, "rates": {"about": "By transition-state theory, at kT/h over the highest in free energy of the top and the two sides, with no tunnelling, diffusion or count of equivalent paths. Where two fragments meet, a constant is per site, and is to be multiplied by both coverages. The adsorbate's atoms vibrate harmonically on a rigid slab, with imaginary modes and those under 50 cm⁻¹ raised to that, which understates the entropy of what is loosely bound.", "°C": [200, 300, 400], "forward": {"rev-vdW-DF2_zero_point_change_to_the_top_eV": -0.08, "rev-vdW-DF2_prefactor_over_the_top_at_300_°C_per_s": "9.1e+12", "log10_rate_constant_per_s": {"rev-vdW-DF2": [-0.8, 1.6, 3.4], "r²SCAN+rVV10": [-3.2, -0.4, 1.7], "optB88-vdW": [-1.5, 1.1, 2.9], "RPBE": [-2.2, 0.5, 2.4], "range": [2.4, 2.0, 1.7], "range_without_RPBE": [2.4, 2.0, 1.7]}}, "backward": {"rev-vdW-DF2_zero_point_change_to_the_top_eV": -0.08, "rev-vdW-DF2_prefactor_over_the_top_at_300_°C_per_s": "3.4e+13", "log10_rate_constant_per_s": {"rev-vdW-DF2": [-6.3, -2.8, -0.3], "r²SCAN+rVV10": [-7.5, -3.8, -1.2], "optB88-vdW": [-5.8, -2.4, 0.0], "RPBE": [-5.7, -2.3, 0.1], "range": [1.8, 1.5, 1.3], "range_without_RPBE": [1.7, 1.4, 1.2]}}}, "in_rev-vdW-DF2": {"apart": {"Zr(cyclo[CCHCHCHCH])CpCl2*": "C to 1 Si and 1 Zr; Cl to 1 Zr (×2)", "ZrCpCl2*": "Zr to 3 Si and 3 Zr; Cl to 1 Zr (×2)", "cyclo[CCHCHCHCH]*": "C to 1 Si and 1 Zr; C to 1 Zr (×4)"}, "along_the_path": {"before": {"eV_against_the_top_on_the_structures_mesh": -0.8, "parting_Zr1–C12_Å": 2.61, "bonded": "Zr to 2 Si and 2 Zr; C to 1 Si and 1 Zr; C to 1 Zr (×4); Cl to 1 Zr (×2)"}, "top": {"eV_against_the_top_on_the_structures_mesh": 0.0, "parting_Zr1–C12_Å": 3.71, "bonded": "Zr to 2 Si and 2 Zr; C to 1 Si and 1 Zr; C to 2 Zr; H to 1 Zr; Cl to 1 Zr (×2)"}, "after": {"eV_against_the_top_on_the_structures_mesh": -0.11, "parting_Zr1–C12_Å": 3.87, "bonded": "Zr to 2 Si and 2 Zr; C to 1 Si and 1 Zr; C to 1 Si and 2 Zr; H to 1 Zr; C to 1 Si; Cl to 1 Zr (×2)"}}, "at_the_top": {"bonds_to_the_slab_Å": {"Zr1–Si(s)": [2.6, 3.22], "Zr1–Zr(s)": [3.64, 3.65], "C12–Si(s)": [1.92], "C12–Zr(s)": [2.39], "C13–Zr(s)": [2.72, 2.89], "H14–Zr(s)": [2.33], "Cl21–Zr(s)": [2.92], "Cl22–Zr(s)": [2.98]}, "own_bonds_Å": {"Zr1–C2": 2.51, "Zr1–C4": 2.51, "C2–C4": 1.42, "Zr1–C6": 2.51, "C4–C6": 1.43, "Zr1–C8": 2.5, "C6–C8": 1.42, "Zr1–C10": 2.49, "C2–C10": 1.42, "C8–C10": 1.42, "C12–C13": 1.47, "C13–C15": 1.46, "C15–C17": 1.39, "C12–C19": 1.42, "C17–C19": 1.42, "Zr1–Cl21": 2.45, "Zr1–Cl22": 2.44}, "bader_charge_e": -1.15, "bader_charges_e": {"Zr1": 1.79, "C2": -0.13, "C4": -0.15, "C6": -0.14, "C8": -0.13, "C10": -0.17, "C12": -0.85, "C13": -0.29, "C15": -0.1, "C17": -0.03, "C19": -0.07, "Cl21": -0.68, "Cl22": -0.67}, "work_function_eV": {"clean": 4.93, "with_it": 4.04}, "d_band_centre_of_the_bonded_atoms_when_clean_eV": 1.3, "largest_move_of_a_slab_atom_Å": 0.23, "wavenumbers_cm-1": "17 35 42 45 80 81 82 86 100 132 159 163 175 229 237 280 282 285 297 324 340 564 597 598 599 704 786 799 801 806 809 820 828 832 875 892 895 908 965 1004 1006 1019 1053 1053 1056 1094 1118 1166 1197 1249 1308 1356 1359 1360 1422 1426 1434 2669 3110 3119 3127 3129 3133 3138 3154 3159", "structure_Å": "Zr1 0.00 0.00 1.97; C2 -1.47 0.17 3.99; H3 -2.00 1.11 4.15; C4 -1.95 -0.93 3.24; H5 -2.92 -1.00 2.75; C6 -0.94 -1.94 3.25; H7 -1.02 -2.92 2.78; C8 0.15 -1.45 4.00; H9 1.09 -1.98 4.18; C10 -0.16 -0.13 4.44; H11 0.48 0.51 5.04; C12 2.62 2.37 0.83; C13 4.06 2.12 0.96; H14 4.45 1.09 0.77; C15 4.53 2.87 2.13; H16 5.50 2.75 2.59; C17 3.46 3.62 2.61; H18 3.50 4.32 3.44; C19 2.32 3.35 1.82; H20 1.34 3.81 1.95; Cl21 -1.03 2.20 1.63; Cl22 2.24 -0.94 1.69; Zr(s) -1.39 1.33 -1.13; Zr(s) 1.44 -1.20 -1.16; Si(s) 1.46 1.54 -0.46; Si(s) -1.22 -1.33 0.10; Zr(s) 3.16 3.61 -1.14; Zr(s) 5.87 1.13 -1.08"}}, "notes": ["Whatever has over nine atoms other than H is in a wider cell than the rest. Each energy is taken against its own cell's clean slab."], "doubts": ["Some of these results are doubtful; see the notes after them."], "notes_on_the_results": {"doubts": ["On a rigid slab the saddle has no imaginary mode, so its lowest one is left out of the rates."]}, "run_times": ["a search for a fragment's poses with the learned potential PET-MAD (112 atoms): 1,314 s on 16 vCPUs (Intel Xeon).", "a search for a step's saddles with the learned potential PET-MAD, 2 runs (112 atoms): 2,437 to 9,498 s each on 16 vCPUs (AMD EPYC, Intel Xeon).", "rev-vdW-DF2 search for a saddle and its ends in our DFT code, with the learned potential PET-MAD choosing the steps, 3 runs (112 atoms): 591 to 2,999 s each on 16 vCPUs (AMD EPYC, Intel Xeon).", "rev-vdW-DF2 relaxation of a slab in our DFT code (90 atoms): 52 s on 16 vCPUs (AMD EPYC).", "rev-vdW-DF2 single point on a slab in our DFT code, with a search for lower electronic states, 3 runs (90 to 112 atoms): 38 to 247 s each on 16 vCPUs (AMD EPYC, Intel Xeon).", "r²SCAN+rVV10 single point on a slab in our DFT code, with a search for lower electronic states, 2 runs (90 to 112 atoms): 129 to 169 s each on 16 vCPUs (AMD EPYC).", "optB88-vdW single point on a slab in our DFT code, with a search for lower electronic states, 2 runs (90 to 112 atoms): 38 to 42 s each on 16 vCPUs (AMD EPYC, Intel Xeon).", "RPBE single point on a slab in our DFT code, with a search for lower electronic states, 2 runs (90 to 112 atoms): 39 to 92 s each on 16 vCPUs (AMD EPYC, Intel Xeon).", "searches for saddles and their ends with a learned potential, and not DFT (112 atoms): 11 s on one shared H100.", "rev-vdW-DF2 force constants of an adsorbate by finite differences in our DFT code, 4 runs (112 atoms): 499 to 1,261 s each on 16 vCPUs (AMD EPYC, Intel Xeon)."]}